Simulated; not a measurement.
{"material": "amorphous SiO₂/largely crystalline HfO₂ with an oxide layer of 50% Lu and 50% Y", "family": "dipole layers between amorphous silica and largely crystalline hafnia", "design": {"dopant": "Lu", "codopant": "Y", "share": 50}, "added_cations_1e14_per_cm2": {"Lu": 3.63, "Y": 3.63}, "method": "Learned potentials made this structure. NEP89 quenched the two films, and PET-MAD relaxed them, and then, with every mass set to 25 u, melted the middle of the stack at 5000 K, held it at 3200 K for 4.5 ps, cooled it to 1400 K in 9 ps and then to 100 K, and relaxed it. r²SCAN at 500 eV (PAW, Γ point, dipole correction) then relaxed it for up to 12 steps, towards 0.12 eV/Å. Atoms tagged 0 stayed where the potentials put them, and those tagged 2 moved as one body. The undoped stacks' and crystalline oxides' values were calculated beforehand in the DFT code, with the same PAW files. A threshold shift is the vacuum step of a blank, which is the same stack with a layer of HfO₂, less this stack's.", "check_against_measurements": "This method missed its check: for six elements, differences between mean shifts were 0.32 V off, where 0.25 was allowed and predicting no change gives 0.44. That supports a large change's direction, and not its size. The other quantities are unchecked. No measured shift was compared for Lu. Measured with Y alone, in other stacks: −0.14 V for 0.1 nm of its oxide, and −0.22 V for 0.7 nm (Zheng et al., IEEE Transactions on Electron Devices, 2022).", "limits": "There is no silicon channel, gate metal or fixed charge, and the layer was put at the interface by hand. The potentials have no explicit long-range electrostatics. PET-MAD's energies favour large dipoles more than r²SCAN's do, so it probably exaggerates differences between layers. The slab's free faces can set its gap. The melt's height is fixed by an assumed volume for each oxide, which the added thickness mostly repeats.", "note": "This is one small glass. Its step scatters from glass to glass by 0.6 to 1.2 V, depending on the layer, so only the mean of many is a prediction. A state's shares are as the DFT code divides it among the atoms, and another division would give other shares.", "zero_of_the_shifts": "The blank only adds HfO₂ to HfO₂, which should shift nothing, yet its vacuum step lies 0.26 ± 0.05 V from that of the stack with no layer, for an unknown cause. So the zero of these shifts is unsure by about that much, and those from the blank were mostly more negative than the measured ones.", "threshold_shift_of_all_cells_V": {"mean": -0.373, "standard_error": 0.077, "cells": 128, "mean_from_the_stack_with_no_layer": -0.108}, "r2SCAN": {"vacuum_step_hafnia_less_silica_eV": -1.077, "slab_gap_eV": 4.079, "highest_filled_state_shares": {"O": 0.92, "Si": 0.02, "Hf": 0.01, "Y": 0.0, "Lu": 0.05}, "lowest_empty_state_shares": {"O": 0.5, "Si": 0.0, "Hf": 0.49, "Y": 0.0, "Lu": 0.0}, "threshold_shift_V": -0.7, "largest_force_left_eV_per_angstrom": 0.108, "dopants": {"Lu": {"effective_coordination_number": 5.45, "oxygen_bond_angstrom": 2.205, "share_of_its_oxygens_on_Si": 0.5, "share_of_its_oxygens_on_Hf": 0.64}, "Y": {"effective_coordination_number": 5.76, "oxygen_bond_angstrom": 2.285, "share_of_its_oxygens_on_Si": 0.35, "share_of_its_oxygens_on_Hf": 0.65}}, "Si_O_Si_bridges": 42, "oxygens_on_one_Si": 13, "O_O_bonds": 0}, "structure_from_the_learned_potentials": {"cell_angstrom": [10.5, 10.5, 30.0], "elements": "O O Si O Si Si Si O O O O Si O O O O O O O Si O Si O Si O Si Si O O Si O Si O O O O O Si O O Si O Si Si O O Si O O O O Si Si O O O Si O Si O O O O O O O O Si O Si Si O O O O O Hf O O Hf Hf Hf O O Hf O O O O O Hf O O Hf Hf Hf Hf O O O O O Hf O Hf O O O Hf O O O O O O O Hf Hf Hf Hf Hf O Hf Hf O O O O O O Hf O O Hf O O O Hf O O Hf O O O O Y O O O Lu Lu O O Lu O O Lu O O O Y Y Y O", "tags": "10101110010010010110101010010010010000111011101000000100111001110110001011212111111121122221121212111121122121122222111111212111111121111221111111111111111111111111", "positions_angstrom": [[3.616, 1.397, 10.305], [4.858, 1.587, 7.888], [5.044, 6.996, 9.744], [4.294, 5.002, 6.966], [0.456, 3.379, 11.97], [3.161, 1.989, 11.786], [2.707, 6.204, 15.048], [9.667, 4.363, 6.37], [8.791, 8.791, 8.514], [10.498, 2.365, 13.087], [9.619, 6.216, 8.034], [8.195, 3.984, 6.991], [4.284, 6.115, 10.959], [8.882, 0.385, 5.419], [7.023, 5.058, 6.635], [9.94, 3.42, 10.683], [2.601, 3.229, 6.154], [2.634, 0.854, 12.874], [3.355, 6.073, 13.538], [2.325, 1.642, 6.255], [1.098, 6.118, 14.93], [7.65, 1.052, 6.265], [0.44, 9.375, 11.847], [9.894, 7.629, 8.77], [7.377, 2.395, 10.649], [5.708, 5.776, 7.223], [1.197, 8.036, 6.494], [8.37, 0.748, 12.505], [0.794, 8.129, 8.092], [0.125, 5.529, 6.94], [3.709, 10.421, 15.361], [8.999, 10.402, 8.519], [2.305, 1.253, 7.858], [1.996, 7.282, 11.664], [0.942, 1.291, 5.512], [7.701, 0.554, 7.817], [5.988, 5.991, 8.81], [3.509, 1.893, 8.765], [6.531, 10.315, 10.964], [5.824, 8.146, 10.452], [3.481, 6.983, 12.193], [0.524, 9.231, 5.642], [6.015, 8.982, 11.932], [2.716, 0.885, 14.525], [1.928, 2.966, 11.408], [8.339, 3.732, 8.588], [10.484, 5.766, 13.802], [3.242, 3.494, 8.774], [4.696, 9.592, 7.331], [5.389, 7.23, 6.561], [7.774, 2.646, 6.212], [4.857, 0.524, 6.63], [4.173, 8.086, 7.239], [7.683, 4.876, 10.952], [3.883, 7.493, 8.732], [3.593, 0.827, 5.646], [8.42, 3.68, 10.212], [9.146, 5.196, 14.521], [0.43, 7.811, 11.689], [1.544, 5.079, 7.6], [6.196, 0.616, 5.731], [0.609, 4.836, 12.646], [4.402, 2.77, 12.447], [10.165, 7.341, 10.331], [0.556, 6.672, 5.873], [9.025, 0.46, 10.025], [5.785, 10.124, 13.285], [10.387, 0.167, 5.999], [2.803, 8.039, 6.378], [2.924, 4.26, 7.37], [7.766, 0.817, 11.007], [10.269, 0.291, 7.609], [5.058, 2.67, 21.23], [8.446, 1.115, 21.763], [6.068, 4.571, 22.757], [2.278, 2.826, 18.097], [1.793, 6.317, 23.734], [4.953, 6.321, 21.357], [7.372, 1.691, 17.917], [1.446, 6.611, 19.977], [6.561, 6.416, 17.155], [10.215, 0.403, 16.48], [1.227, 0.374, 15.013], [8.487, 8.137, 21.752], [9.478, 1.069, 23.512], [6.614, 10.218, 15.893], [3.032, 1.112, 20.054], [6.067, 1.071, 22.764], [8.264, 2.818, 23.859], [3.123, 8.069, 23.696], [6.956, 6.323, 22.139], [9.117, 0.038, 14.905], [4.706, 6.3, 17.833], [1.794, 9.815, 23.738], [4.065, 8.054, 21.89], [6.957, 2.82, 22.14], [7.246, 0.604, 14.239], [8.262, 6.313, 23.854], [7.489, 6.443, 20.175], [6.554, 4.936, 15.726], [4.791, 3.113, 17.215], [7.652, 7.975, 17.989], [9.48, 4.569, 23.499], [2.295, 9.834, 17.883], [5.781, 2.587, 18.897], [3.119, 1.067, 23.685], [0.042, 2.811, 22.796], [3.316, 4.976, 15.89], [6.957, 9.821, 22.142], [8.462, 4.617, 21.781], [2.454, 6.472, 21.82], [8.262, 9.815, 23.865], [0.041, 6.316, 22.798], [0.041, 9.815, 22.807], [6.066, 8.071, 22.766], [0.754, 4.564, 24.572], [4.063, 4.524, 21.636], [4.056, 1.004, 21.882], [6.798, 10.032, 17.873], [8.686, 4.738, 19.716], [3.378, 4.63, 18.024], [7.389, 3.034, 20.13], [9.479, 8.069, 23.508], [8.778, 8.083, 19.683], [3.121, 4.571, 23.684], [9.137, 10.106, 17.969], [5.007, 9.791, 21.318], [0.349, 8.501, 19.963], [6.545, 7.4, 15.42], [7.849, 4.855, 17.892], [3.42, 7.998, 17.734], [2.539, 9.772, 21.861], [0.753, 1.069, 24.581], [1.548, 2.681, 19.954], [10.007, 6.235, 19.547], [3.063, 8.1, 19.85], [2.108, 6.386, 18.08], [1.792, 2.816, 23.732], [0.752, 8.063, 24.579], [7.515, 9.813, 20.02], [1.834, 9.917, 19.884], [2.234, 4.68, 20.001], [0.5, 0.887, 19.831], [2.547, 2.838, 21.839], [9.889, 2.217, 16.75], [4.922, 3.702, 14.759], [5.147, 8.84, 17.4], [10.12, 3.324, 19.677], [10.12, 7.135, 12.977], [7.326, 6.278, 13.791], [3.505, 1.204, 17.232], [3.137, 2.292, 15.159], [6.85, 2.43, 14.752], [10.431, 0.33, 13.174], [4.424, 8.264, 12.563], [5.867, 4.955, 13.144], [5.079, 8.853, 14.942], [4.669, 4.267, 19.526], [5.157, 0.718, 18.561], [7.098, 8.054, 12.696], [8.253, 3.577, 16.073], [8.909, 1.331, 19.552], [5.658, 4.178, 11.279], [3.209, 7.628, 15.678]]}, "structure_after_r2SCAN": {"cell_angstrom": [10.5, 10.5, 30.0], "elements": "O O Si O Si Si Si O O O O Si O O O O O O O Si O Si O Si O Si Si O O Si O Si O O O O O Si O O Si O Si Si O O Si O O O O Si Si O O O Si O Si O O O O O O O O Si O Si Si O O O O O Hf O O Hf Hf Hf O O Hf O O O O O Hf O O Hf Hf Hf Hf O O O O O Hf O Hf O O O Hf O O O O O O O Hf Hf Hf Hf Hf O Hf Hf O O O O O O Hf O O Hf O O O Hf O O Hf O O O O Y O O O Lu Lu O O Lu O O Lu O O O Y Y Y O", "tags": "10101110010010010110101010010010010000111011101000000100111001110110001011212111111121122221121212111121122121122222111111212111111121111221111111111111111111111111", "positions_angstrom": [[3.628, 1.378, 10.285], [4.858, 1.587, 7.888], [5.088, 7.054, 9.707], [4.294, 5.002, 6.966], [0.538, 3.473, 11.923], [3.24, 2.051, 11.735], [2.778, 6.346, 14.907], [9.667, 4.363, 6.37], [8.791, 8.791, 8.514], [10.548, 2.481, 13.051], [9.619, 6.216, 8.034], [8.195, 3.984, 6.991], [4.355, 6.202, 10.931], [8.882, 0.385, 5.419], [7.023, 5.058, 6.635], [10.038, 3.493, 10.623], [2.601, 3.229, 6.154], [2.723, 0.928, 12.825], [3.372, 6.205, 13.4], [2.325, 1.642, 6.255], [1.176, 6.168, 14.885], [7.65, 1.052, 6.265], [0.492, 9.5, 11.736], [9.894, 7.629, 8.77], [7.482, 2.454, 10.686], [5.708, 5.776, 7.223], [1.197, 8.036, 6.494], [8.495, 0.745, 12.468], [0.794, 8.129, 8.092], [0.125, 5.529, 6.94], [3.855, 10.653, 15.306], [8.999, 10.402, 8.519], [2.305, 1.253, 7.858], [2.086, 7.456, 11.517], [0.942, 1.291, 5.512], [7.701, 0.554, 7.817], [5.988, 5.991, 8.81], [3.509, 1.893, 8.765], [6.622, 10.387, 10.882], [5.868, 8.243, 10.344], [3.544, 7.127, 12.09], [0.524, 9.231, 5.642], [6.127, 9.05, 11.835], [2.809, 1.055, 14.469], [2.008, 3.036, 11.381], [8.339, 3.732, 8.588], [10.582, 5.865, 13.723], [3.242, 3.494, 8.774], [4.696, 9.592, 7.331], [5.389, 7.23, 6.561], [7.774, 2.646, 6.212], [4.857, 0.524, 6.63], [4.173, 8.086, 7.239], [7.773, 4.94, 10.938], [3.883, 7.493, 8.732], [3.593, 0.827, 5.646], [8.5, 3.731, 10.206], [9.245, 5.28, 14.42], [0.509, 7.931, 11.616], [1.544, 5.079, 7.6], [6.196, 0.616, 5.731], [0.702, 4.95, 12.551], [4.508, 2.823, 12.347], [10.186, 7.374, 10.329], [0.556, 6.672, 5.873], [9.103, 0.518, 9.99], [5.976, 10.176, 13.21], [10.387, 0.167, 5.999], [2.803, 8.039, 6.378], [2.924, 4.26, 7.37], [7.867, 0.872, 10.988], [10.269, 0.291, 7.609], [5.118, 2.94, 20.954], [8.499, 1.341, 21.523], [6.127, 4.819, 22.505], [2.348, 3.113, 17.912], [1.852, 6.565, 23.482], [5.006, 6.579, 21.108], [7.475, 1.829, 17.629], [1.483, 6.83, 19.765], [6.609, 6.501, 17.023], [10.487, 0.304, 16.516], [1.356, 0.485, 14.936], [8.547, 8.382, 21.495], [9.537, 1.317, 23.26], [6.708, 10.205, 15.806], [3.055, 1.299, 19.712], [6.125, 1.318, 22.512], [8.323, 3.066, 23.606], [3.182, 8.317, 23.443], [7.015, 6.571, 21.887], [9.294, 0.063, 14.916], [4.732, 6.649, 17.6], [1.852, 10.062, 23.485], [4.121, 8.309, 21.647], [7.016, 3.068, 21.887], [7.436, 0.617, 14.229], [8.321, 6.561, 23.602], [7.551, 6.654, 19.931], [6.732, 4.997, 15.577], [4.856, 3.309, 17.0], [7.535, 8.173, 17.803], [9.539, 4.817, 23.247], [1.98, 10.09, 17.635], [5.978, 2.927, 18.625], [3.178, 1.315, 23.433], [0.101, 3.059, 22.543], [3.487, 5.175, 15.738], [7.016, 10.069, 21.89], [8.522, 4.857, 21.544], [2.513, 6.736, 21.588], [8.321, 10.063, 23.613], [0.1, 6.564, 22.546], [0.099, 10.063, 22.555], [6.125, 8.319, 22.514], [0.812, 4.812, 24.32], [4.123, 4.786, 21.383], [4.116, 1.26, 21.603], [6.706, 10.227, 17.787], [8.778, 4.983, 19.518], [3.475, 4.862, 17.829], [7.542, 3.212, 19.924], [9.538, 8.317, 23.255], [8.855, 8.361, 19.413], [3.18, 4.819, 23.432], [9.415, 10.009, 18.035], [5.062, 10.036, 21.064], [0.41, 8.655, 19.935], [6.472, 7.467, 15.305], [7.773, 4.821, 17.793], [3.352, 8.233, 17.515], [2.612, 10.032, 21.621], [0.812, 1.317, 24.329], [1.615, 2.929, 19.758], [10.055, 6.49, 19.178], [3.046, 8.358, 19.597], [2.133, 6.564, 17.879], [1.851, 3.064, 23.48], [0.811, 8.311, 24.327], [7.532, 10.049, 19.796], [1.762, 10.147, 19.724], [2.41, 4.914, 19.847], [0.53, 1.164, 19.956], [2.635, 3.032, 21.599], [10.04, 2.079, 16.937], [5.046, 3.762, 14.661], [4.931, 9.323, 17.368], [10.231, 3.602, 19.44], [10.278, 7.275, 12.954], [7.387, 6.321, 13.714], [3.562, 1.401, 17.229], [3.162, 2.494, 15.046], [7.014, 2.462, 14.661], [10.568, 0.422, 13.142], [4.505, 8.393, 12.481], [5.887, 5.052, 13.056], [5.1, 8.997, 14.797], [4.866, 4.593, 19.249], [5.272, 1.086, 18.526], [7.191, 8.055, 12.539], [8.392, 3.57, 15.97], [9.026, 1.55, 19.281], [5.737, 4.263, 11.203], [3.191, 7.826, 15.475]]}, "run_times": ["melt and quench of 2 cells with the learned potential PET-MAD, 64 runs (164 atoms): 2,047 to 5,212 s each on 4 vCPUs (AMD EPYC, Intel Xeon).", "r²SCAN relaxation, 128 runs (164 atoms): 135 to 1,045 s each on 16 vCPUs (AMD EPYC, Intel Xeon).", "HSE06 single point, 4 runs (164 atoms): 810 to 1,024 s each on 16 vCPUs (Intel Xeon)."]}